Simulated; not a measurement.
{"formula": "LaAu2Ge2", "space_group": "I4/mmm", "property": "cell", "units": {"volume": "Å³ per atom", "a": "Å", "c": "Å"}, "notes": ["A calculated cell leaves out zero-point and thermal expansion, unless its method names them.", "The starting structure is a calculated one from the Alexandria database, with 5 atoms in the primitive cell.", "A method without structure_from relaxed the crystal itself. Its time sums all of its runs on this crystal, with any search of magnetic orders. A method with structure_from starts from that ground state, whose runs its time leaves out, and so does one with relaxed_again_from, which then relaxes the crystal by its own method. Runs on elements and free atoms, which many crystals share, are mostly left out too. Machines differ, so like runs' times can differ severalfold. K-points are counted before symmetry."], "calculated": {"the local density approximation": [{"method": "LDA", "program": "our DFT code", "values": {"volume": 19.89, "a": 4.388, "c": 10.328}, "vCPU_hours": 0.063, "longest_run": "Our DFT code, LDA single point with band energies (5 atoms, 512 k-points, bands at 199 k-points): 12 s on 4 vCPUs (AMD EPYC)"}], "GGAs": [{"method": "AM05", "program": "VASP 6.6.1", "values": {"volume": 20.34, "a": 4.413, "c": 10.444}}, {"method": "BLYP", "program": "our DFT code", "values": {"volume": 23.18, "a": 4.684, "c": 10.566}, "vCPU_hours": 0.11, "longest_run": "Our DFT code, BLYP relaxation (5 atoms, 400 k-points, 7 steps): 16 s on 4 vCPUs (AMD EPYC)"}, {"method": "PBE", "program": "our DFT code", "values": {"volume": 21.43, "a": 4.499, "c": 10.586}, "vCPU_hours": 0.13, "longest_run": "Our DFT code, PBE single point (10 atoms, 144 k-points, spin-polarised, light settings): 17 s on 4 vCPUs (AMD EPYC)"}, {"method": "PBEsol", "program": "our DFT code", "values": {"volume": 20.39, "a": 4.419, "c": 10.44}, "vCPU_hours": 0.062, "longest_run": "Our DFT code, PBEsol relaxation (5 atoms, 400 k-points, 5 steps): 9 s on 4 vCPUs (AMD EPYC)"}, {"method": "revPBE", "program": "our DFT code", "values": {"volume": 21.85, "a": 4.527, "c": 10.659}, "vCPU_hours": 0.11, "longest_run": "Our DFT code, revPBE single point with band energies (5 atoms, 400 k-points, bands at 199 k-points): 14 s on 4 vCPUs (AMD EPYC)"}, {"method": "RPBE", "program": "our DFT code", "values": {"volume": 22.02, "a": 4.538, "c": 10.689}, "vCPU_hours": 0.13, "longest_run": "Our DFT code, RPBE single point (10 atoms, 144 k-points, spin-polarised, light settings): 27 s on 4 vCPUs (AMD EPYC)"}], "GGAs with dispersion forces": [{"method": "BEEF-vdW", "program": "VASP 6.6.1", "values": {"volume": 21.9, "a": 4.512, "c": 10.758}}, {"method": "optB86b-vdW", "program": "VASP 6.6.1", "values": {"volume": 20.89, "a": 4.467, "c": 10.467}}, {"method": "optB88-vdW", "program": "VASP 6.6.1", "values": {"volume": 21.44, "a": 4.514, "c": 10.521}}, {"method": "PBE+D3", "program": "our DFT code", "values": {"volume": 20.58, "a": 4.427, "c": 10.504}, "vCPU_hours": 0.062, "longest_run": "Our DFT code, PBE+D3 single point with band energies (5 atoms, 512 k-points, bands at 199 k-points): 10 s on 4 vCPUs (AMD EPYC)"}, {"method": "rev-vdW-DF2", "program": "VASP 6.6.1", "values": {"volume": 20.99, "a": 4.478, "c": 10.471}}, {"method": "revPBE+D3", "program": "our DFT code", "values": {"volume": 20.23, "a": 4.382, "c": 10.536}, "vCPU_hours": 0.088, "longest_run": "Our DFT code, revPBE+D3 relaxation (5 atoms, 864 k-points, 5 steps): 15 s on 4 vCPUs (AMD EPYC)"}, {"method": "rVV10", "program": "VASP 6.6.1", "values": {"volume": 22.11, "a": 4.556, "c": 10.651}}, {"method": "vdW-DF-cx", "program": "VASP 6.6.1", "values": {"volume": 20.46, "a": 4.427, "c": 10.438}}, {"method": "vdW-DF2", "program": "VASP 6.6.1", "values": {"volume": 24.26, "a": 4.788, "c": 10.582}}, {"method": "vdW-DF3-opt2", "program": "VASP 6.6.1", "values": {"volume": 20.92, "a": 4.472, "c": 10.459}}], "meta-GGAs": [{"method": "LAK", "program": "VASP 6.6.1", "values": {"volume": 22.01, "a": 4.538, "c": 10.69}}, {"method": "MS2", "program": "VASP 6.6.1", "values": {"volume": 20.33, "a": 4.419, "c": 10.413}}, {"method": "revTPSS", "program": "VASP 6.6.1", "values": {"volume": 20.42, "a": 4.407, "c": 10.514}}, {"method": "r²SCAN", "program": "our DFT code", "values": {"volume": 20.96, "a": 4.469, "c": 10.49}, "vCPU_hours": 0.088, "longest_run": "Our DFT code, r²SCAN single point with density of states (5 atoms, 243 k-points, 1,944-point k-mesh for the density of states): 15 s on 4 vCPUs (AMD EPYC)"}, {"method": "r²SCAN", "program": "VASP 6.6.1", "values": {"volume": 20.97, "a": 4.476, "c": 10.47}}, {"method": "r²SCAN+D3", "program": "our DFT code", "values": {"volume": 20.58, "a": 4.438, "c": 10.45}, "vCPU_hours": 0.074, "longest_run": "Our DFT code, r²SCAN+D3 single point (5 atoms, 400 k-points, spin-polarised, light settings): 12 s on 4 vCPUs (AMD EPYC)"}, {"method": "r²SCAN+D4", "program": "our DFT code", "values": {"volume": 20.73, "a": 4.452, "c": 10.461}, "vCPU_hours": 0.076, "longest_run": "Our DFT code, r²SCAN+D4 single point with band energies (5 atoms, 512 k-points, bands at 199 k-points): 11 s on 4 vCPUs (AMD EPYC)"}, {"method": "r²SCAN+rVV10", "program": "our DFT code", "values": {"volume": 20.64, "a": 4.443, "c": 10.459}, "vCPU_hours": 0.094, "longest_run": "Our DFT code, r²SCAN+rVV10 single point with band energies (5 atoms, 512 k-points, bands at 199 k-points): 22 s on 4 vCPUs (AMD EPYC)"}, {"method": "SCAN", "program": "VASP 6.6.1", "values": {"volume": 20.55, "a": 4.506, "c": 10.123}}], "hybrid functionals": [{"method": "B3LYP", "program": "our DFT code", "values": {"volume": 22.25, "a": 4.614, "c": 10.451}, "vCPU_hours": 7.7, "longest_run": "Our DFT code, B3LYP relaxation (5 atoms, 147 k-points, 6 steps): 29 min on 16 vCPUs (AMD EPYC)"}, {"method": "HSE06", "program": "our DFT code", "values": {"volume": 20.93, "a": 4.483, "c": 10.413}, "vCPU_hours": 9.1, "longest_run": "Our DFT code, HSE06 relaxation (5 atoms, 147 k-points, 5 steps): 34 min on 16 vCPUs (AMD EPYC)"}, {"method": "HSE06+D3", "program": "our DFT code", "values": {"volume": 19.85, "a": 4.38, "c": 10.349}, "vCPU_hours": 3.4, "longest_run": "Our DFT code, HSE06+D3 relaxation (5 atoms, 147 k-points, 5 steps): 12 min on 16 vCPUs (AMD EPYC)"}, {"method": "HSEsol", "program": "our DFT code", "values": {"volume": 20.31, "a": 4.43, "c": 10.345}, "vCPU_hours": 10.0, "longest_run": "Our DFT code, HSEsol relaxation (5 atoms, 147 k-points, 5 steps): 37 min on 16 vCPUs (AMD EPYC)"}, {"method": "PBE0", "program": "our DFT code", "values": {"volume": 20.89, "a": 4.472, "c": 10.449}, "vCPU_hours": 11, "longest_run": "Our DFT code, PBE0 relaxation (5 atoms, 147 k-points, 4 steps): 40 min on 16 vCPUs (AMD EPYC)"}, {"method": "r²SCAN0", "program": "our DFT code", "values": {"volume": 20.69, "a": 4.462, "c": 10.395}, "vCPU_hours": 15, "longest_run": "Our DFT code, r²SCAN0 relaxation (5 atoms, 147 k-points, 4 steps): 54 min on 16 vCPUs (Intel Xeon)"}, {"method": "r²SCANh", "program": "our DFT code", "values": {"volume": 20.91, "a": 4.502, "c": 10.317}, "vCPU_hours": 4.9, "longest_run": "Our DFT code, r²SCANh relaxation (5 atoms, 147 k-points, 5 steps): 18 min on 16 vCPUs (AMD EPYC)"}]}, "without_a_value": [{"methods": ["OFR2 in VASP"], "why": "Our set-up doesn't run it."}]}